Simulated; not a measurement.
{"formula": "Mo3Al", "space_group": "Pm-3n", "property": "surface energy and work function", "of": {"face": "(1 1 0)", "termination": "half a plane of Al, with Mo at 0.87 Å beneath it as cut"}, "method": {"name": "r²SCAN on a slab", "program": "dft", "known_error": "In our r²SCAN tests, work functions were 0.2 eV too low on average and up to 0.7 (37 faces of 16 crystals), and five elements' mean surface energies within 21% of measurement; compounds' are untested."}, "notes": ["The surface stress is rough: in our test on one face of a metal, it went from 0.8 to 1.9 N/m with the mesh and the thickness.", "The cut leaves half of one plane on each side, and a face that ends in a whole plane can have very different values.", "The slab is bare and stoichiometric. A learned potential (PET-OMat) chose its cut and starting positions, from which r²SCAN relaxed it. A reconstruction may have been missed, and no other thickness was tried."], "values": {"surface_energy_J_per_m2": 3.03, "work_function_eV": 4.45, "tensile_surface_stress_averaged_over_directions_N_per_m": 3.4, "outer_atoms_move_out_from_slab_middle_A": {"Al": -0.08}}, "structure": {"cell": {"a": 4.946}, "sites": [["Mo", "6c", 0.25, 0, 0.5], ["Al", "2a", 0, 0, 0]], "relaxed_in": "r²SCAN", "starting_structure": "a calculated one from the Materials Project", "slab": {"atoms": 24, "thickness_A": 10.5, "surface_cell": {"a": 4.95, "b": 6.99, "gamma": 90.0}}}, "ground_state": {"method": "r²SCAN", "program": "dft", "energy_above_hull_meV_per_atom": 0, "magnetic_order": "none"}, "notes_on_the_results": {"notes": ["The cut breaks 34.7 Mo–Al (2.76 Å) and 28.9 Mo–Mo (2.47 to 3.03 Å) bonds per nm², for the two new faces together.", "Another cut of this face gives 3.05 J/m², as the mean of its two sides."]}, "run_times": {"this_property": ["The learned potential PET-OMat, screening and relaxations of candidate slabs, 3 runs (at most 112 atoms): from 39 s (1 face) to 2.2 min (8 faces) on 16 vCPUs, summing to 3.6 min.", "r²SCAN relaxation in a fixed cell, 6 runs (cell with vacuum): from 2.6 min (32 atoms, 36 k-points, 5 steps) to 21 min (64 atoms, 18 k-points, 7 steps) on 16 vCPUs, summing to 43 min.", "r²SCAN single point, 8 runs: from 18 s (16 atoms, 896 k-points) to 4.0 min (64 atoms, 40 k-points, cell with vacuum) on 16 vCPUs, summing to 11 min.", "r²SCAN single point, 3 runs (8 atoms): from 16 s (1,694 k-points) to 62 s (1,672 k-points) on 4 vCPUs, summing to 2.3 min.", "Together these used 16 vCPU-hours.", "These runs were for 6 cuts of its faces together."]}}